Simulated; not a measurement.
{"formula": "MgCdO2", "space_group": "Pmmn", "property": "effective masses", "method": {"name": "r²SCAN without spin–orbit coupling or phonons, as the bare bands' conductivity masses, averaged over each edge's carriers at 300 K", "program": "The DFT code and BoltzTraP2 26.3.1", "known_error": "In our tests against HSE06 with spin–orbit coupling, r²SCAN's mean masses were 8% off for the electrons of 12 semiconductors and 13% off for the holes of nine, which were mostly too light."}, "notes": ["A carrier's mass is the harmonic mean over directions.", "The distance to the next band is the least at one k-point, among the states within 0.1 eV of the edge.", "Coordinates of k are in the reciprocal axes of the conventional cell.", "The remaining notes are on the crystal's structure and ground state.", "The gap of an oxide of Zn, Cd, In or tetravalent Sn in r²SCAN is often half the real one."], "caution": "The crystal's structure or ground state is in some doubt; see the notes after the results.", "structure": {"origin_choice": 2, "cell": {"a": 3.12, "b": 4.499, "c": 6.416}, "sites": [["Mg", "2a", 0.25, 0.25, 0.115], ["Cd", "2a", 0.25, 0.25, 0.6302], ["O", "2b", 0.25, 0.75, 0.101], ["O", "2b", 0.25, 0.75, 0.6537]], "relaxed_in": "r²SCAN", "starting_structure": "a calculated one from the Open Quantum Materials Database"}, "values": {"electron_mass_mₑ": 0.27, "electron_masses_by_direction_mₑ": {"along c": 0.24, "along b": 0.27, "along a": 0.3}, "electron_density_of_states_mass_mₑ": 0.26, "effective_density_of_conduction_states_at_300_K_per_cm3": 3.4e+18, "conduction_bottom_at": "Γ", "distance_to_the_next_conduction_band_eV": 3.56, "hole_mass_mₑ": 1.3, "hole_masses_by_direction_mₑ": {"along b": 0.66, "along c": 1.5, "along a": 6.1}, "hole_density_of_states_mass_mₑ": 4.0, "effective_density_of_valence_states_at_300_K_per_cm3": 2e+20, "valence_top_at": "near k = (0, 0.44, 0.48)", "distance_to_the_next_valence_band_eV": 0.0}, "ground_state": {"method": "r²SCAN", "program": "dft", "energy_above_hull_meV_per_atom": 69, "magnetic_order": "none"}, "notes_on_the_results": {"notes": ["The remaining notes are on the crystal's structure and ground state.", "Another structure of this formula, one from OQMD in space group R-3m, lies 10 meV per atom below the crystal."]}, "run_times": {"this_property": ["r²SCAN single point with band energies, 6 runs (8 atoms, 108 k-points): from 6 s (bands at 1 k-point) to 13 s (bands at 320 k-points) on 4 vCPUs (AMD EPYC), summing to 66 s.", "BoltzTraP2, band interpolation and Boltzmann transport (8 atoms, 5 bands, 607 irreducible k-points): 9 s on 4 vCPUs (AMD EPYC).", "Together these used 5.0 vCPU-minutes."]}}